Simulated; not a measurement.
{"material": "Si₀.₃₄₃₇₅Ge₀.₆₅₆₂₅/Si on Si(110)", "family": "junctions of silicon, germanium and tin", "design": {"substrate": "Si", "face": "110", "first": "Si0.34375Ge0.65625", "second": "Si"}, "junction": "Si₀.₃₄₃₇₅Ge₀.₆₅₆₂₅/Si on Si(110)", "substrate": "Si", "face": "110", "method": "VASP. Each layer is strained to the substrate's lattice and relaxed in r²SCAN+rVV10. Its band edges are HSE06's, plus the shift that spin–orbit coupling gives the valence edge in r²SCAN. A superlattice of the two, relaxed in r²SCAN, lines them up. An alloy's conduction edge is the centre of its lowest unfolded valley. Its valence edge comes from the centre of its cell's three top levels, split again by the standard three-band formula, with its parents' calculated splitting under this strain and the cell's own strength of spin–orbit coupling.", "check_against_measurements": {"summary": "Against 19 measured junctions on (001), the barrier for holes missed by 0.10 eV on average, which passed narrowly. Most were measured by only one laboratory each, 17 have pure silicon as one side, and only three differ in tin, by up to 10%. The four barriers for electrons all join silicon to alloys with at most 35% germanium, so those in germanium-rich or tin alloys are unchecked, as are junctions of germanium with its tin alloys, the (110) face and the gaps.", "properties": {"barrier for holes": {"bar": "met", "least_change_taken_as_resolved": "0.2 eV"}, "barrier for electrons": {"bar": "missed, with only four measured junctions against the six needed, though those were 0.05 eV off on average", "least_change_taken_as_resolved": "0.2 eV"}}}, "limits": "The atoms are at rest and the interfaces abrupt. Each layer is taken as coherent and uniform, whether or not it could be grown so. This method's gaps are mostly too small, by up to about 0.3 eV in cubic III–V compounds, 0.5 in cubic II–VI ones and 0.9 in ZnO, so it can close a narrow gap that is really open. Against the centre of the top levels in cells of 256 atoms, in r²SCAN without spin–orbit coupling, an alloy's valence edge was mostly within 0.04 eV, but up to 0.12 too low in alloys of very unlike anions, whose highest, partly localised level lay up to 0.18 above it. The small cell also mixes the valleys, so the conduction edge can lie 0.3 eV above the cell's lowest level, and is then uncertain by about 0.1.", "definition": "A barrier is the step in energy that a carrier meets in passing from the first layer into the second, as the mean of the superlattice's two interfaces. For electrons it is the second layer's conduction edge less the first's, and for holes the first layer's valence edge less the second's.", "barriers_eV": {"HSE06": {"electrons": -0.13, "holes": 0.675}, "HSE06 with spin–orbit coupling": {"electrons": -0.13, "holes": 0.712}}, "alignment_as_calculated": "of type II, with electrons in the second layer and holes in the first, whose edges lie 0.41 eV apart, though its smaller barrier is near enough to zero for the method's error to change the type", "first_layer": {"material": "Si0.34375Ge0.65625", "cell": "one special quasirandom structure of 32 atoms", "unstrained_a_by_Vegards_law_A": 5.575, "mean_strain_in_plane_percent": -2.57, "strain_along_growth_axis_percent": 1.14, "mean_tensile_stress_in_plane_GPa": -5.0, "mean_bond_lengths_A": {"Ge–Ge": 2.407, "Si–Ge": 2.373, "Si–Si": 2.331}, "band_gap_eV": {"HSE06": 0.593, "HSE06 with spin–orbit coupling": 0.541}, "HSE06_valleys_above_conduction_edge_eV": {"X": [0.43, 0.41, 0.0], "Δ": [0.32, 0.31, 0.0], "L": [0.91, 0.88, 0.4, 0.42], "Γ": [1.49]}, "splitting_of_top_two_valence_bands_from_its_parents_under_this_strain_eV": 0.121, "small_cells_own_highest_level_above_the_valence_edge_eV": -0.004, "structure_before_relaxing": {"cell_A": [[7.682, 0.0, 0.0], [0.0, 10.864, 0.0], [0.0, 0.0, 8.008]], "symbols": ["Ge", "Ge", "Ge", "Si", "Ge", "Ge", "Ge", "Ge", "Si", "Ge", "Ge", "Ge", "Si", "Si", "Ge", "Ge", "Ge", "Ge", "Si", "Ge", "Ge", "Si", "Si", "Ge", "Si", "Si", "Si", "Ge", "Ge", "Ge", "Si", "Ge"], "positions_A": [[0.0, 0.0, 1.001], [0.0, 1.358, 3.003], [1.92, 2.716, 3.003], [1.92, 4.074, 1.001], [0.0, 0.0, 5.005], [0.0, 1.358, 7.007], [1.92, 2.716, 7.007], [1.92, 4.074, 5.005], [0.0, 5.432, 1.001], [0.0, 6.79, 3.003], [1.92, 8.148, 3.003], [1.92, 9.506, 1.001], [0.0, 5.432, 5.005], [0.0, 6.79, 7.007], [1.92, 8.148, 7.007], [1.92, 9.506, 5.005], [3.841, 0.0, 1.001], [3.841, 1.358, 3.003], [5.762, 2.716, 3.003], [5.762, 4.074, 1.001], [3.841, 0.0, 5.005], [3.841, 1.358, 7.007], [5.762, 2.716, 7.007], [5.762, 4.074, 5.005], [3.841, 5.432, 1.001], [3.841, 6.79, 3.003], [5.762, 8.148, 3.003], [5.762, 9.506, 1.001], [3.841, 5.432, 5.005], [3.841, 6.79, 7.007], [5.762, 8.148, 7.007], [5.762, 9.506, 5.005]]}, "structure_after_relaxing": {"cell_A": [[7.682, 0.0, 0.0], [0.0, 10.864, 0.0], [0.0, 0.0, 7.974]], "symbols": ["Ge", "Ge", "Ge", "Si", "Ge", "Ge", "Ge", "Ge", "Si", "Ge", "Ge", "Ge", "Si", "Si", "Ge", "Ge", "Ge", "Ge", "Si", "Ge", "Ge", "Si", "Si", "Ge", "Si", "Si", "Si", "Ge", "Ge", "Ge", "Si", "Ge"], "positions_A": [[-0.017, 0.01, 1.0], [-0.026, 1.371, 2.984], [1.914, 2.778, 2.96], [1.922, 4.122, 0.993], [-0.012, 0.014, 4.98], [-0.025, 1.373, 6.984], [1.948, 2.755, 7.008], [1.899, 4.099, 4.989], [0.006, 5.44, 0.97], [-0.026, 6.741, 2.987], [1.945, 8.13, 2.986], [1.922, 9.493, 0.992], [-0.018, 5.458, 5.011], [-0.028, 6.742, 6.981], [1.89, 8.123, 6.98], [1.927, 9.487, 4.987], [3.86, 0.031, 0.966], [3.866, 1.376, 2.987], [5.767, 2.753, 2.987], [5.758, 4.062, 0.994], [3.856, 0.037, 5.014], [3.866, 1.377, 6.981], [5.737, 2.734, 6.982], [5.782, 4.041, 4.988], [3.834, 5.445, 1.021], [3.867, 6.766, 2.96], [5.74, 8.124, 2.982], [5.762, 9.433, 0.993], [3.857, 5.47, 4.957], [3.866, 6.762, 7.007], [5.788, 8.118, 6.983], [5.757, 9.43, 4.986]]}}, "second_layer": {"material": "Si", "cell": "four atoms", "unstrained_a_by_Vegards_law_A": 5.432, "mean_strain_in_plane_percent": 0.0, "strain_along_growth_axis_percent": -0.0, "mean_tensile_stress_in_plane_GPa": 0.0, "mean_bond_lengths_A": {"Si–Si": 2.352}, "band_gap_eV": {"HSE06": 1.138, "HSE06 with spin–orbit coupling": 1.123}, "HSE06_valleys_above_conduction_edge_eV": {"Δ": [-0.0, -0.0, 0.0], "X": [0.15, 0.15, 0.15], "L": [1.1, 1.1, 1.1, 1.1], "Γ": [2.18]}, "r2SCAN_splitting_of_top_two_valence_bands_eV": 0.0, "structure_before_relaxing": {"cell_A": [[3.841, 0.0, 0.0], [0.0, 5.432, 0.0], [0.0, 0.0, 3.841]], "symbols": ["Si", "Si", "Si", "Si"], "positions_A": [[0.0, 0.0, 0.96], [0.0, 1.358, 2.881], [1.92, 2.716, 2.881], [1.92, 4.074, 0.96]]}, "structure_after_relaxing": {"cell_A": [[3.841, 0.0, 0.0], [0.0, 5.432, 0.0], [0.0, 0.0, 3.841]], "symbols": ["Si", "Si", "Si", "Si"], "positions_A": [[0.0, 0.0, 0.96], [0.0, 1.358, 2.881], [1.92, 2.716, 2.881], [1.92, 4.074, 0.96]]}}, "superlattice_before_relaxing": {"cell_A": [[7.682, 0.0, 0.0], [0.0, 10.864, 0.0], [0.0, 0.0, 31.312]], "symbols": ["Ge", "Ge", "Ge", "Si", "Ge", "Ge", "Ge", "Ge", "Si", "Ge", "Ge", "Ge", "Si", "Si", "Ge", "Ge", "Ge", "Ge", "Si", "Ge", "Ge", "Si", "Si", "Ge", "Si", "Si", "Si", "Ge", "Ge", "Ge", "Si", "Ge", "Ge", "Ge", "Ge", "Si", "Ge", "Ge", "Ge", "Ge", "Si", "Ge", "Ge", "Ge", "Si", "Si", "Ge", "Ge", "Ge", "Ge", "Si", "Ge", "Ge", "Si", "Si", "Ge", "Si", "Si", "Si", "Ge", "Ge", "Ge", "Si", "Ge", "Si", "Si", "Si", "Si", "Si", "Si", "Si", "Si", "Si", "Si", "Si", "Si", "Si", "Si", "Si", "Si", "Si", "Si", "Si", "Si", "Si", "Si", "Si", "Si", "Si", "Si", "Si", "Si", "Si", "Si", "Si", "Si", "Si", "Si", "Si", "Si", "Si", "Si", "Si", "Si", "Si", "Si", "Si", "Si", "Si", "Si", "Si", "Si", "Si", "Si", "Si", "Si", "Si", "Si", "Si", "Si", "Si", "Si", "Si", "Si", "Si", "Si", "Si", "Si"], "positions_A": [[7.665, 0.01, 1.0], [7.656, 1.371, 2.984], [1.914, 2.778, 2.96], [1.922, 4.122, 0.993], [7.67, 0.014, 4.98], [7.657, 1.373, 6.984], [1.948, 2.755, 7.008], [1.899, 4.099, 4.989], [0.006, 5.44, 0.97], [7.656, 6.741, 2.987], [1.945, 8.13, 2.986], [1.922, 9.493, 0.992], [7.664, 5.458, 5.011], [7.654, 6.742, 6.981], [1.89, 8.123, 6.98], [1.927, 9.487, 4.987], [3.86, 0.031, 0.966], [3.866, 1.376, 2.987], [5.767, 2.753, 2.987], [5.758, 4.062, 0.994], [3.856, 0.037, 5.014], [3.866, 1.377, 6.981], [5.737, 2.734, 6.982], [5.782, 4.041, 4.988], [3.834, 5.445, 1.021], [3.867, 6.766, 2.96], [5.74, 8.124, 2.982], [5.762, 9.433, 0.993], [3.857, 5.47, 4.957], [3.866, 6.762, 7.007], [5.788, 8.118, 6.983], [5.757, 9.43, 4.986], [7.665, 0.01, 8.973], [7.656, 1.371, 10.957], [1.914, 2.778, 10.934], [1.922, 4.122, 8.967], [7.67, 0.014, 12.954], [7.657, 1.373, 14.957], [1.948, 2.755, 14.982], [1.899, 4.099, 12.962], [0.006, 5.44, 8.944], [7.656, 6.741, 10.961], [1.945, 8.13, 10.96], [1.922, 9.493, 8.966], [7.664, 5.458, 12.985], [7.654, 6.742, 14.955], [1.89, 8.123, 14.954], [1.927, 9.487, 12.961], [3.86, 0.031, 8.94], [3.866, 1.376, 10.961], [5.767, 2.753, 10.961], [5.758, 4.062, 8.968], [3.856, 0.037, 12.988], [3.866, 1.377, 14.955], [5.737, 2.734, 14.956], [5.782, 4.041, 12.962], [3.834, 5.445, 8.995], [3.867, 6.766, 10.934], [5.74, 8.124, 10.956], [5.762, 9.433, 8.966], [3.857, 5.47, 12.931], [3.866, 6.762, 14.981], [5.788, 8.118, 14.957], [5.757, 9.43, 12.96], [0.0, 0.0, 16.908], [0.0, 1.358, 18.828], [1.92, 2.716, 18.828], [1.92, 4.074, 16.908], [0.0, 0.0, 20.749], [0.0, 1.358, 22.669], [1.92, 2.716, 22.669], [1.92, 4.074, 20.749], [0.0, 0.0, 24.59], [0.0, 1.358, 26.51], [1.92, 2.716, 26.51], [1.92, 4.074, 24.59], [0.0, 0.0, 28.431], [0.0, 1.358, 30.351], [1.92, 2.716, 30.351], [1.92, 4.074, 28.431], [0.0, 5.432, 16.908], [0.0, 6.79, 18.828], [1.92, 8.148, 18.828], [1.92, 9.506, 16.908], [0.0, 5.432, 20.749], [0.0, 6.79, 22.669], [1.92, 8.148, 22.669], [1.92, 9.506, 20.749], [0.0, 5.432, 24.59], [0.0, 6.79, 26.51], [1.92, 8.148, 26.51], [1.92, 9.506, 24.59], [0.0, 5.432, 28.431], [0.0, 6.79, 30.351], [1.92, 8.148, 30.351], [1.92, 9.506, 28.431], [3.841, 0.0, 16.908], [3.841, 1.358, 18.828], [5.762, 2.716, 18.828], [5.762, 4.074, 16.908], [3.841, 0.0, 20.749], [3.841, 1.358, 22.669], [5.762, 2.716, 22.669], [5.762, 4.074, 20.749], [3.841, 0.0, 24.59], [3.841, 1.358, 26.51], [5.762, 2.716, 26.51], [5.762, 4.074, 24.59], [3.841, 0.0, 28.431], [3.841, 1.358, 30.351], [5.762, 2.716, 30.351], [5.762, 4.074, 28.431], [3.841, 5.432, 16.908], [3.841, 6.79, 18.828], [5.762, 8.148, 18.828], [5.762, 9.506, 16.908], [3.841, 5.432, 20.749], [3.841, 6.79, 22.669], [5.762, 8.148, 22.669], [5.762, 9.506, 20.749], [3.841, 5.432, 24.59], [3.841, 6.79, 26.51], [5.762, 8.148, 26.51], [5.762, 9.506, 24.59], [3.841, 5.432, 28.431], [3.841, 6.79, 30.351], [5.762, 8.148, 30.351], [5.762, 9.506, 28.431]]}, "superlattice_after_relaxing": {"cell_A": [[7.682, 0.0, 0.0], [0.0, 10.864, 0.0], [0.0, 0.0, 31.312]], "symbols": ["Ge", "Ge", "Ge", "Si", "Ge", "Ge", "Ge", "Ge", "Si", "Ge", "Ge", "Ge", "Si", "Si", "Ge", "Ge", "Ge", "Ge", "Si", "Ge", "Ge", "Si", "Si", "Ge", "Si", "Si", "Si", "Ge", "Ge", "Ge", "Si", "Ge", "Ge", "Ge", "Ge", "Si", "Ge", "Ge", "Ge", "Ge", "Si", "Ge", "Ge", "Ge", "Si", "Si", "Ge", "Ge", "Ge", "Ge", "Si", "Ge", "Ge", "Si", "Si", "Ge", "Si", "Si", "Si", "Ge", "Ge", "Ge", "Si", "Ge", "Si", "Si", "Si", "Si", "Si", "Si", "Si", "Si", "Si", "Si", "Si", "Si", "Si", "Si", "Si", "Si", "Si", "Si", "Si", "Si", "Si", "Si", "Si", "Si", "Si", "Si", "Si", "Si", "Si", "Si", "Si", "Si", "Si", "Si", "Si", "Si", "Si", "Si", "Si", "Si", "Si", "Si", "Si", "Si", "Si", "Si", "Si", "Si", "Si", "Si", "Si", "Si", "Si", "Si", "Si", "Si", "Si", "Si", "Si", "Si", "Si", "Si", "Si", "Si"], "positions_A": [[7.671, 0.025, 0.954], [7.657, 1.369, 2.961], [1.914, 2.783, 2.95], [1.925, 4.104, 0.962], [7.668, 0.018, 4.969], [7.656, 1.374, 6.98], [1.949, 2.757, 7.006], [1.898, 4.101, 4.983], [0.016, 5.445, 0.979], [7.657, 6.74, 2.996], [1.943, 8.135, 2.975], [1.923, 9.474, 0.959], [7.663, 5.461, 5.018], [7.654, 6.745, 6.985], [1.889, 8.127, 6.979], [1.927, 9.49, 4.981], [3.851, 0.035, 0.97], [3.865, 1.379, 2.989], [5.768, 2.759, 2.98], [5.758, 4.072, 0.986], [3.857, 0.041, 5.017], [3.868, 1.378, 6.985], [5.736, 2.736, 6.984], [5.783, 4.04, 4.987], [3.826, 5.464, 0.986], [3.865, 6.767, 2.945], [5.741, 8.128, 2.98], [5.759, 9.441, 0.992], [3.858, 5.474, 4.947], [3.868, 6.764, 7.003], [5.789, 8.122, 6.985], [5.756, 9.43, 4.987], [7.665, 0.015, 8.978], [7.656, 1.377, 10.967], [1.914, 2.787, 10.939], [1.923, 4.123, 8.965], [7.667, 0.015, 12.964], [7.653, 1.341, 14.994], [1.945, 2.731, 14.981], [1.899, 4.101, 12.975], [0.007, 5.442, 8.945], [7.656, 6.737, 10.963], [1.946, 8.129, 10.969], [1.922, 9.494, 8.972], [7.662, 5.466, 12.993], [7.652, 6.758, 14.956], [1.888, 8.152, 14.993], [1.928, 9.488, 12.974], [3.861, 0.034, 8.947], [3.867, 1.382, 10.969], [5.768, 2.761, 10.97], [5.759, 4.064, 8.972], [3.86, 0.04, 12.996], [3.869, 1.35, 14.987], [5.739, 2.731, 14.984], [5.783, 4.037, 12.981], [3.833, 5.446, 8.991], [3.868, 6.762, 10.933], [5.74, 8.12, 10.957], [5.762, 9.434, 8.971], [3.86, 5.479, 12.94], [3.87, 6.78, 14.988], [5.791, 8.155, 14.981], [5.756, 9.426, 12.958], [-0.006, -0.015, 16.951], [-0.002, 1.359, 18.848], [1.92, 2.711, 18.836], [1.918, 4.092, 16.937], [0.001, -0.004, 20.759], [-0.0, 1.358, 22.672], [1.92, 2.715, 22.673], [1.921, 4.071, 20.753], [-0.001, -0.004, 24.586], [-0.001, 1.353, 26.503], [1.92, 2.708, 26.507], [1.921, 4.073, 24.592], [0.003, -0.0, 28.424], [0.002, 1.388, 30.317], [1.923, 2.739, 30.352], [1.92, 4.073, 28.42], [-0.009, 5.428, 16.898], [-0.002, 6.79, 18.819], [1.922, 8.144, 18.836], [1.919, 9.524, 16.939], [0.0, 5.43, 20.741], [-0.0, 6.786, 22.665], [1.92, 8.143, 22.67], [1.92, 9.502, 20.754], [-0.001, 5.431, 24.589], [-0.001, 6.793, 26.509], [1.92, 8.149, 26.502], [1.92, 9.505, 24.584], [0.002, 5.426, 28.425], [0.002, 6.775, 30.351], [1.922, 8.12, 30.315], [1.92, 9.504, 28.42], [3.849, -0.004, 16.904], [3.842, 1.355, 18.825], [5.762, 2.709, 18.834], [5.761, 4.065, 16.915], [3.84, -0.003, 20.746], [3.841, 1.357, 22.665], [5.762, 2.715, 22.667], [5.761, 4.074, 20.748], [3.841, -0.003, 24.582], [3.841, 1.352, 26.503], [5.761, 2.71, 26.504], [5.761, 4.072, 24.588], [3.838, -0.003, 28.425], [3.839, 1.385, 30.32], [5.759, 2.718, 30.324], [5.762, 4.078, 28.415], [3.847, 5.412, 16.941], [3.843, 6.789, 18.84], [5.76, 8.143, 18.83], [5.765, 9.498, 16.909], [3.84, 5.429, 20.756], [3.841, 6.787, 22.674], [5.761, 8.144, 22.667], [5.761, 9.505, 20.748], [3.842, 5.431, 24.595], [3.841, 6.794, 26.512], [5.762, 8.152, 26.511], [5.761, 9.503, 24.586], [3.839, 5.424, 28.423], [3.839, 6.774, 30.345], [5.76, 8.112, 30.327], [5.762, 9.508, 28.435]]}, "run_times": ["r²SCAN+rVV10 relaxation of a strained layer in VASP, 2 runs (4 to 32 atoms): 40 to 1,449 s each on 16 vCPUs (AMD EPYC, Intel Xeon).", "r²SCAN and HSE06 levels of a strained layer in VASP, 2 runs (4 to 32 atoms): 31 to 1,935 s each on 16 vCPUs (Intel Xeon).", "r²SCAN levels of a strained layer, without and with spin–orbit coupling, in VASP, 2 runs (4 to 32 atoms): 21 to 1,110 s each on 16 vCPUs (AMD EPYC, Intel Xeon).", "r²SCAN relaxation of the superlattice in VASP (128 atoms): 887 s on 60 vCPUs (AMD EPYC)."]}